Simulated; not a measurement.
{"formula": "NiCu", "space_group": "P4/mmm", "property": "surface energy and work function", "of": {"face": "(1 0 0)", "terminations": ["Ni, with Cu at 1.24 Å beneath it as cut", "Cu, with Ni at 1.24 Å beneath it as cut"]}, "method": {"name": "r²SCAN on a slab", "program": "dft", "known_error": "In our r²SCAN tests on four faces of Fe and Ni, work functions were 0.25 to 1.0 eV too low, and Fe's mean surface energy matched measurement; other magnets' are untested."}, "notes": ["The slab was started in the crystal's magnetic order, and no other was tried at the face.", "The surface stress is rough: in our test on one face of a metal, it went from 0.8 to 1.9 N/m with the mesh and the thickness.", "The moments are sizes, for each element's outermost atoms, however deep those lie. Each is within a sphere whose radius is about 0.4 of its atom's shortest bond, so a change in that bond at the face changes the value by that alone.", "The cut breaks 45.6 Ni–Cu (2.49 Å), 11.4 Cu–Cu (2.48 Å) and 11.4 Ni–Ni (2.48 Å) bonds per nm², for the two new faces together.", "The slab's two sides differ, so its energy and stress are their means, and any pair of numbers is in the order of the terminations.", "The slab is bare and stoichiometric. A learned potential (PET-OMat) chose its cut and starting positions, from which r²SCAN relaxed it, with its middle held. A reconstruction may have been missed, and no other thickness was tried."], "caution": "The crystal's structure or ground state is in some doubt; see the notes after the results.", "structure": {"cell": {"a": 2.484, "c": 3.531}, "sites": [["Ni", "1a", 0, 0, 0], ["Cu", "1d", 0.5, 0.5, 0.5]], "relaxed_in": "r²SCAN", "starting_structure": "an ordered model of a disordered alloy, made by putting other elements into a structure from the Materials Project or the Crystallography Open Database and relaxing it with the learned potential PET-OMat", "slab": {"atoms": 12, "thickness_A": 14.9, "surface_cell": {"a": 2.48, "b": 3.53, "gamma": 90.0}}}, "values": {"mean_surface_energy_J_per_m2": 2.11, "work_function_eV": [4.11, 4.73], "mean_tensile_surface_stress_averaged_over_directions_N_per_m": 1.4, "outer_atoms_move_out_from_slab_middle_A": [{"Ni": -0.12}, {"Cu": -0.05}], "moment_within_spheres_of_topmost_atoms_μB": [{"Ni": 0.82}, {"Ni": 0.39}], "their_moment_within_spheres_in_the_crystal_μB": [{"Ni": 0.37}, {"Ni": 0.37}]}, "ground_state": {"method": "r²SCAN", "program": "dft", "energy_above_hull_meV_per_atom": 80, "magnetic_order": "ferromagnetic"}, "notes_on_the_results": {"notes": ["Another cut of this face gives 2.08 J/m².", "The remaining notes are on the crystal's structure and ground state.", "Another structure of this formula, one from the Materials Project in space group R-3m, lies 41 meV per atom below the crystal.", "DFT often gives a metal weak moments that the real one lacks, so this one's may not be real."]}, "run_times": {"this_property": ["The learned potential PET-OMat, first guess at the structure, which DFT may not use (2 atoms): 7 s on 4 vCPUs (Intel Xeon).", "The learned potential PET-OMat, screening and relaxations of candidate slabs, 3 runs (at most 96 atoms): from 16 s (1 face) to 43 s (12 faces) on 16 vCPUs, summing to 86 s.", "r²SCAN relaxation in a fixed cell, 4 runs (spin-polarised, cell with vacuum): from 14 s (8 atoms, 225 k-points, 4 steps) to 77 s (24 atoms, 90 k-points, 4 steps) on 16 vCPUs (AMD EPYC), summing to 2.7 min.", "r²SCAN single point, 3 runs (spin-polarised, cell with vacuum): from 39 s (12 atoms, 352 k-points) to 97 s (24 atoms, 176 k-points) on 16 vCPUs (AMD EPYC), summing to 3.2 min.", "r²SCAN single point, 5 runs (spin-polarised): from 19 s (2 atoms, 9,196 k-points) to 56 s (2 atoms, 9,152 k-points) on 4 vCPUs (AMD EPYC), summing to 3.6 min.", "Together these used 2.2 vCPU-hours.", "These runs were for 4 cuts of its faces together."]}}